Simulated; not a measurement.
{"title": "On α-AlF₃(11-20), one Al atom takes 2 Br in exchange for the surface's halide", "sort": "ligand exchange", "process": "A model of a step in thermal atomic layer etching. Materials and reagents are varied systematically, so this pair needn't be a known or workable etch.", "surface": "α-AlF₃(11-20). The reacting atom is one of the top Al atoms, chosen for its low coordination. It starts with 5 F as neighbours, of which 1 F is terminal.", "notation": "Each energy is that of its equation's right side less the left, so it's negative where energy is released. What isn't in square brackets is a gas.", "series": [{"series": "On fluorides and fluorinated surfaces, a metal atom takes 2 Br in exchange for the surface's halide", "what_changes": "the surface", "here": "α-AlF₃(11-20)"}, {"series": "On surfaces of AlF₃, a metal atom takes 2 Br in exchange for the surface's halide", "what_changes": "the face or the site", "here": "α-AlF₃(11-20)"}, {"series": "On α-AlF₃(11-20), one Al atom takes 2 of an anionic ligand in exchange for the surface's halide", "what_changes": "the ligand", "here": "Br"}, {"series": "On α-AlF₃(11-20), one Al atom takes one Br after another", "what_changes": "their number", "here": 2}], "method": {"slab": "The slab was cut from the crystal, at r²SCAN+rVV10's lattice, as a stoichiometric and nonpolar one whose ending the learned potential PET-MAD chose. Both its sides were relaxed in r²SCAN+rVV10 before its lowest atoms were held. For this record DFT relaxed all but the 20 held atoms of the slab's 128 (Al₃₂F₉₆), in a periodic cell of 11.85 by 12.49 Å at 69° (1.39 nm²) that is 30 Å high.", "dft": "Plane-wave PAW DFT in our DFT code, with a cutoff of 570 eV (around which the plane waves fade out), the Γ point alone, Gaussian smearing of 0.02 eV and a dipole correction. Each gas is one molecule in a box, at the same cutoff. Structures were converged on r²SCAN+rVV10's own forces, to 0.03 eV/Å unless a doubt says otherwise, by our optimiser, in which a learned potential only chooses the next point. Each energy is then a single point with a search for lower electronic states, magnetic ones included. The values in HSE06-D3(BJ), rev-vdW-DF2, RPBE and ωB97M-V are such single points on r²SCAN+rVV10's structures, and not those methods' own minima or saddles. RPBE has no dispersion term, so can put a state that dispersion binds, as it does a large adsorbed molecule, far too high. VASP 6.6.1 repeated r²SCAN+rVV10's single points, with its own PAW datasets and a cutoff of 600 eV.", "search": "Each changed surface was searched with the potential PET-MAD-S 1.6, learned from r²SCAN without spin, with D3(BJ) added, in 144 to 480 relaxations from random starts, short hot dynamics, ligands placed anew and hops of anions. Only forms in which every ligand is whole and bonded to the reacting atom, and no other metal atom has moved by over 1.6 Å, were counted. Those counts include a deeper search, from new starts and with more moves of anions, for the surface with 2 Br on its Al atom and 2 F fewer and the surface without its Al atom and 3 F. The vacancy was also searched without the limit on moves. Molecules' shapes and spins were searched with the learned potential OrbMol-v2. DFT relaxed the lowest one or few of each, and its own lowest is given. A lower form may exist.", "crystal": "The bulk crystal is AlF₃ in the space group R-3c, relaxed in r²SCAN+rVV10, with a 5×5×5 mesh of k-points."}, "known_errors": ["This sort missed our check against the temperatures at which chlorosilanes and TiCl₄ begin to etch fluoride powders, which tests only an order. Over 17 cases, the energy of an atom's whole removal from one flat face in r²SCAN+rVV10 put 28 of 38 like pairs (74%) in the measured order, where the mark was 75% and chance gives 50%. Those cases rest on seven slabs, and no other ligand or sort of surface was tested.", "A search with twice the effort and another seed led DFT to a form of one of the changed surfaces over 0.1 eV lower in 11 of 46 repeated cases (by up to 1.33 eV). Those repeats were made without any deeper search. On halides, slabs with 1.5 to 2.1 times the atoms changed 12 cases' energies by 0.076 eV on average (2.1% of their mean size), and by at most 0.22. VASP, on the same structures and where it found the same total moments, changed 26 cases' energies by 0.035 eV on average (1.3% of their mean size), and by at most 0.18. A finer k-mesh changed 24 cases' energies by 0.007 eV on average (0.2% of their mean size), and by at most 0.08.", "With two or more ligands on the atom, one search alone can miss a far lower form. ", "Molecules and crystals passed our check of the changes between like cases, against measured or tabulated enthalpies, which include the vibrations that these energies lack. r²SCAN+rVV10's mean errors, with their shares of the enthalpies' mean size, were 0.17 eV (5%) for 19 sublimations of halides, 0.10 eV (9%) for 13 gaseous dimers and adducts, 0.31 eV (33%) for 9 gas reactions that each exchange two to four F for Cl (half of it from InF₃ alone) and 0.33 eV (35%) for 4 reactions that form gaseous acetylacetonates. In the first two groups its values mostly lie above the enthalpies. On r²SCAN+rVV10's structures the four shares were 4, 8, 50 and 52% in HSE06-D3(BJ); 11, 10, 39 and 46% in rev-vdW-DF2; 43, 42, 41 and 53% in RPBE; 4, 5, 35 and 24% in ωB97M-V.", "Energies are electronic ones, extrapolated to no smearing, with no zero-point, thermal or entropy terms and no spin–orbit coupling. They hold for this slab and coverage, and the slab's size wasn't varied for this case.", "These are differences between minima. No barrier was calculated, nor any decomposition of the ligands, and each gas is the one written molecule, though some would condense or form larger ones."], "values": [{"quantity": "energy to take up the last ligand from its acid", "definition": "[the surface with 1 Br on its Al atom and 1 F fewer] + HBr → [the surface with 2 Br on its Al atom and 2 F fewer] + HF", "eV": {"r²SCAN+rVV10": 0.79, "HSE06-D3(BJ)": 0.68, "rev-vdW-DF2": 0.81, "RPBE": 1.05, "ωB97M-V": 0.76, "r²SCAN+rVV10 in VASP": 0.79}, "agreement": "The 4 methods with dispersion agree on the sign, and span 0.13 eV, or 16% of r²SCAN+rVV10's value. RPBE, without dispersion, has the same sign as r²SCAN+rVV10."}, {"quantity": "energy for the atom to leave with its ligands", "definition": "[the surface with 2 Br on its Al atom and 2 F fewer] → [the surface without its Al atom and 3 F] + AlFBr₂", "eV": {"r²SCAN+rVV10": 3.66, "HSE06-D3(BJ)": 3.35, "rev-vdW-DF2": 2.91, "RPBE": 1.15, "ωB97M-V": 3.5, "r²SCAN+rVV10 in VASP": 3.69}, "agreement": "The 4 methods with dispersion agree on the sign, and span 0.75 eV, or 20% of r²SCAN+rVV10's value. RPBE, without dispersion, has the same sign as r²SCAN+rVV10."}, {"quantity": "energy for the atom to leave as its plain halide", "definition": "[the starting surface] → [the surface without its Al atom and 3 F] + AlF₃", "eV": {"r²SCAN+rVV10": 4.28, "HSE06-D3(BJ)": 3.91, "rev-vdW-DF2": 3.52, "RPBE": 2.24, "ωB97M-V": 4.06, "r²SCAN+rVV10 in VASP": 4.32}, "agreement": "The 4 methods with dispersion agree on the sign, and span 0.76 eV, or 18% of r²SCAN+rVV10's value. RPBE, without dispersion, has the same sign as r²SCAN+rVV10."}, {"quantity": "energy of the whole removal from this site", "definition": "[the starting surface] + 2 HBr → [the surface without its Al atom and 3 F] + AlFBr₂ + 2 HF", "eV": {"r²SCAN+rVV10": 4.72, "HSE06-D3(BJ)": 4.18, "rev-vdW-DF2": 4.01, "RPBE": 2.62, "ωB97M-V": 4.49, "r²SCAN+rVV10 in VASP": 4.75}, "agreement": "The 4 methods with dispersion agree on the sign, and span 0.71 eV, or 15% of r²SCAN+rVV10's value. RPBE, without dispersion, has the same sign as r²SCAN+rVV10."}, {"quantity": "energy of the vacancy's healing", "definition": "[the surface without its Al atom and 3 F] → [the surface without its Al atom and 3 F, with its other metal atoms free to change sites]", "eV": {"HSE06-D3(BJ)": -0.85, "rev-vdW-DF2": -0.84, "RPBE": -0.67, "ωB97M-V": -0.92, "r²SCAN+rVV10 in VASP": -0.95}}, {"quantity": "energy of the whole removal from the bulk crystal", "definition": "[one Al atom's share of the bulk crystal] + 2 HBr → AlFBr₂ + 2 HF", "eV": {"r²SCAN+rVV10": 3.87, "HSE06-D3(BJ)": 3.41, "rev-vdW-DF2": 3.32, "RPBE": 2.2, "ωB97M-V": 3.69}, "agreement": "The 4 methods with dispersion agree on the sign, and span 0.55 eV, or 14% of r²SCAN+rVV10's value. RPBE, without dispersion, has the same sign as r²SCAN+rVV10."}, {"quantity": "dimerisation energy of the product", "definition": "2 AlFBr₂ → (AlFBr₂)₂", "eV": {"r²SCAN+rVV10": -2.03, "HSE06-D3(BJ)": -1.92, "rev-vdW-DF2": -1.73, "RPBE": -1.34, "ωB97M-V": -1.95, "r²SCAN+rVV10 in VASP": -2.06}, "agreement": "The 4 methods with dispersion agree on the sign, and span 0.30 eV, or 15% of r²SCAN+rVV10's value. RPBE, without dispersion, has the same sign as r²SCAN+rVV10."}, {"quantity": "energy to take up the last ligand from another reagent", "definition": "[the surface with 1 Br on its Al atom and 1 F fewer] + SiBr₄ → [the surface with 2 Br on its Al atom and 2 F fewer] + SiFBr₃", "eV": {"r²SCAN+rVV10": 0.24, "HSE06-D3(BJ)": 0.28, "rev-vdW-DF2": 0.33, "RPBE": 0.6, "ωB97M-V": 0.23, "r²SCAN+rVV10 in VASP": 0.26}, "agreement": "The 4 methods with dispersion agree on the sign, and span 0.10 eV, or 42% of r²SCAN+rVV10's value. RPBE, without dispersion, has the same sign as r²SCAN+rVV10."}, {"quantity": "energy of the whole removal from this site by that reagent", "definition": "[the starting surface] + 2 SiBr₄ → [the surface without its Al atom and 3 F] + AlFBr₂ + 2 SiFBr₃", "eV": {"r²SCAN+rVV10": 3.62, "HSE06-D3(BJ)": 3.37, "rev-vdW-DF2": 3.05, "RPBE": 1.71, "ωB97M-V": 3.42, "r²SCAN+rVV10 in VASP": 3.69}, "agreement": "The 4 methods with dispersion agree on the sign, and span 0.57 eV, or 16% of r²SCAN+rVV10's value. RPBE, without dispersion, has the same sign as r²SCAN+rVV10."}], "notes": ["In the search for the surface with 2 Br on its Al atom and 2 F fewer, the learned potential met a form 0.63 eV below its own lowest, in which a ligand was no longer bonded to the reacting atom, and which DFT didn't calculate. That form was passed over, so the state may be metastable.", "With 2 Br, a ligand is mainly bonded to a neighbouring Al atom.", "The energies of leaving and removal are to the vacancy at the atom's own site. Adding the energy of healing gives them once its neighbours have moved."], "states": {"about": "All of these are r²SCAN+rVV10's, unless a key names another method. An atom's number is its place in the cell, and a bonded neighbour is any atom within about 1.3 times the sum of the covalent radii. A slab's gap and edges are those of the whole thin slab at its k-points, surface states and underside included, so they aren't the material's own. Where a molecule has no bound empty level, its LUMO is a state of its box. The dipole is the whole cell's, and is positive where its positive end is on top. Numbers differ from state to state. Positions are those of the reacting atom, its ligands and their bonded neighbours, or of the atoms around a vacancy, with the vacuum along +z.", "each": [{"state": "the starting surface", "formula": "Al₃₂F₉₆", "bonded_neighbours_Å": {"Al32": "F117 1.64, F90 1.76, F87 1.79, F86 1.81, F102 1.83"}, "bonds_that_tie_it_to_the_surface_Å": {"Al32": [1.76, 1.79, 1.81, 1.83]}, "bader_charges_e": {"Al32": 2.65}, "gap_eV": {"r²SCAN+rVV10": 7.12, "HSE06-D3(BJ)": 8.54}, "band_edges_from_the_vacuum_eV": {"r²SCAN+rVV10": {"highest_filled": -10.54, "lowest_empty": -3.43}, "HSE06-D3(BJ)": {"highest_filled": -11.74, "lowest_empty": -3.2}}, "dipole_e_Å": 0.0, "positions_Å": "Al32 2.21 5.83 14.37; F86 1.20 7.26 14.83; F87 0.74 5.15 13.60; F90 2.78 6.72 12.96; F102 3.07 4.34 13.75; F117 3.17 5.92 15.69"}, {"state": "the surface with 1 Br on its Al atom and 1 F fewer", "formula": "Al₃₂BrF₉₅", "bonded_neighbours_Å": {"Al32": "F90 1.76, F87 1.80, F86 1.80, F102 1.83, Br128 2.27"}, "bonds_that_tie_it_to_the_surface_Å": {"Al32": [1.76, 1.8, 1.8, 1.83]}, "ligands'_bonds_to_metal_atoms_Å": ["Br: Br128–Al32 2.27"], "rise_from_its_starting_place_Å": 0.0, "bader_charges_e": {"Al32": 2.59, "Br128": -0.76}, "gap_eV": {"r²SCAN+rVV10": 5.26, "HSE06-D3(BJ)": 6.07}, "dipole_e_Å": 0.08}, {"state": "the surface with 2 Br on its Al atom and 2 F fewer", "formula": "Al₃₂Br₂F₉₄", "other_starts_relaxed_by_dft_lie_higher_by_eV": [0.0, 0.0, 0.09], "bonded_neighbours_Å": {"Al32": "F116 1.68, F89 1.79, F101 1.82, F86 1.83, Br128 2.45, Br127 2.92"}, "bonds_that_tie_it_to_the_surface_Å": {"Al32": [1.79, 1.82, 1.83]}, "ligands'_bonds_to_metal_atoms_Å": ["Br: Br127–Al24 2.30, Br127–Al32 2.92", "Br: Br128–Al30 2.46, Br128–Al32 2.45"], "rise_from_its_starting_place_Å": -0.03, "bader_charges_e": {"Al32": 2.59, "Br127": -0.75, "Br128": -0.76, "sum over the ligands": -1.51}, "gap_eV": {"r²SCAN+rVV10": 5.86, "HSE06-D3(BJ)": 6.7}, "band_edges_from_the_vacuum_eV": {"r²SCAN+rVV10": {"highest_filled": -8.92, "lowest_empty": -3.06}, "HSE06-D3(BJ)": {"highest_filled": -9.54, "lowest_empty": -2.84}}, "dipole_e_Å": 0.32, "positions_Å": "Al24 3.94 2.88 14.26; Al30 0.04 8.83 14.37; Al32 2.44 5.62 14.34; F86 0.85 5.14 13.58; F89 2.73 6.73 12.97; F101 3.13 4.24 13.38; F116 3.90 5.83 15.14; Br127 2.44 3.20 15.97; Br128 1.26 7.22 15.78"}, {"state": "HBr", "formula": "HBr", "bonded_neighbours_Å": {"H1": "Br2 1.42"}, "bader_charges_e": {"H1": 0.13, "Br2": -0.13}}, {"state": "HF", "formula": "HF", "bonded_neighbours_Å": {"H1": "F2 0.92"}, "bader_charges_e": {"H1": 0.72, "F2": -0.72}}, {"state": "the surface without its Al atom and 3 F", "formula": "Al₃₁F₉₃", "other_starts_relaxed_by_dft_lie_higher_by_eV": [0.06, 0.1, 0.26, 0.53], "bonded_neighbours_Å": {"F113": "Al21 1.68", "F85": "Al16 1.67", "Al21": "F113 1.68, F88 1.82, F90 1.83, F87 1.83, F101 1.85, F89 1.87", "Al30": "F112 1.61, F73 1.71, F83 1.71, F108 1.75", "Al24": "F116 1.61, F106 1.71, F98 1.71, F104 1.71"}, "gap_eV": {"r²SCAN+rVV10": 6.67, "HSE06-D3(BJ)": 8.06}, "dipole_e_Å": 0.44, "positions_Å": "Al21 15.94 7.26 12.10; Al24 15.96 2.72 14.42; Al30 12.26 8.63 14.19; F85 12.39 5.20 13.55; F113 14.55 6.82 12.94"}, {"state": "AlFBr₂", "formula": "AlBr₂F", "bonded_neighbours_Å": {"Al1": "F2 1.63, Br4 2.22, Br3 2.22"}, "bader_charges_e": {"Al1": 2.44, "F2": -0.88, "Br3": -0.78, "Br4": -0.78}, "homo_lumo_gap_eV": {"r²SCAN+rVV10": 5.91, "HSE06-D3(BJ)": 6.46}, "positions_Å": "Al1 8.28 8.24 7.87; F2 8.94 8.61 6.42; Br3 7.07 6.40 8.06; Br4 8.64 9.60 9.58"}, {"state": "AlF₃", "formula": "AlF₃", "bonded_neighbours_Å": {"Al1": "F4 1.63, F3 1.63, F2 1.63"}, "bader_charges_e": {"Al1": 2.6, "F4": -0.87}}, {"state": "the surface without its Al atom and 3 F, with its other metal atoms free to change sites", "formula": "Al₃₁F₉₃", "other_starts_relaxed_by_dft_lie_higher_by_eV": [0.0, 0.1], "bonded_neighbours_Å": {"F88": "Al30 1.76, Al21 1.79", "F85": "Al16 1.80, Al30 1.84", "Al30": "F113 1.63, F88 1.76, F73 1.78, F85 1.84, F83 1.87", "F100": "Al24 1.64", "Al27": "F111 1.62, F108 1.68, F109 1.72, F107 1.72"}, "gap_eV": {"r²SCAN+rVV10": 6.77, "HSE06-D3(BJ)": 8.18}, "dipole_e_Å": 0.13}, {"state": "(AlFBr₂)₂", "formula": "Al₂Br₄F₂", "bonded_neighbours_Å": {"Al1": "F6 1.81, F2 1.81, Br3 2.22, Br4 2.22", "Al5": "F2 1.81, F6 1.81, Br7 2.22, Br8 2.22"}, "bader_charges_e": {"Al1": 2.48, "Al5": 2.48, "F6": -0.91, "Br8": -0.78}}, {"state": "SiBr₄", "formula": "SiBr₄", "bonded_neighbours_Å": {"Si1": "Br4 2.19, Br3 2.19, Br5 2.19, Br2 2.19"}, "bader_charges_e": {"Si1": 2.72, "Br5": -0.68}}, {"state": "SiFBr₃", "formula": "SiBr₃F", "bonded_neighbours_Å": {"Si1": "F2 1.58, Br3 2.18, Br4 2.18, Br5 2.18"}, "bader_charges_e": {"Si1": 2.94, "F2": -0.86, "Br5": -0.69}}]}, "run_times": ["r²SCAN+rVV10 relaxation in our DFT code, with the learned potential PET-MAD choosing the steps, 14 runs (124 to 128 atoms): 43 to 155 s each on 16 vCPUs (AMD EPYC, Intel Xeon).", "r²SCAN+rVV10 single point in our DFT code, with a search for lower electronic states, 14 runs (124 to 128 atoms): 50 to 149 s each on 16 vCPUs (AMD EPYC, AMD EPYC 9755, AMD EPYC 9845, Intel Xeon, Intel Xeon 6975P-C).", "search for low forms with the learned potential PET-MAD and D3(BJ), 7 runs (124 to 128 atoms): 1,479 to 4,527 s each on 16 vCPUs (AMD EPYC, Intel Xeon).", "search for low forms with the learned potential PET-MAD and D3(BJ) (128 atoms): 2,065 s on 32 vCPUs (Intel Xeon).", "rev-vdW-DF2 single point in our DFT code, with a search for lower electronic states, 5 runs (124 to 128 atoms): 34 to 99 s each on 16 vCPUs (AMD EPYC, AMD EPYC 9755, Intel Xeon).", "RPBE single point in our DFT code, with a search for lower electronic states, 5 runs (124 to 128 atoms): 24 to 78 s each on 16 vCPUs (AMD EPYC, AMD EPYC 9755, Intel Xeon).", "HSE06-D3(BJ) single point in our DFT code, with a search for lower electronic states, 3 runs (124 to 128 atoms): 11 s each on one H200.", "ωB97M-V single point in our DFT code, with a search for lower electronic states, 3 runs (124 to 128 atoms): 23 to 42 s each on one H200.", "HSE06-D3(BJ) single point in our DFT code, with a search for lower electronic states, 2 runs (128 atoms): 13 to 14 s each on one H100.", "ωB97M-V single point in our DFT code, with a search for lower electronic states, 2 runs (128 atoms): 31 to 39 s each on one H100.", "search for a molecule's low forms with the learned potential OrbMol-v2, 7 runs (2 to 7 atoms): 8 to 21 s each on 8 vCPUs (AMD EPYC, Intel Xeon).", "r²SCAN+rVV10 relaxation of a molecule in our DFT code, with the learned potential OrbMol-v2 choosing the steps, 7 runs (2 to 8 atoms): 12 to 32 s each on 16 vCPUs (AMD EPYC).", "r²SCAN+rVV10 single point of a molecule in our DFT code, with a search for lower electronic states, 6 runs (2 to 5 atoms): 29 to 55 s each on 8 vCPUs (AMD EPYC).", "rev-vdW-DF2 single point of a molecule in our DFT code, with a search for lower electronic states, 6 runs (2 to 5 atoms): 18 to 45 s each on 8 vCPUs (AMD EPYC).", "RPBE single point of a molecule in our DFT code, with a search for lower electronic states, 6 runs (2 to 5 atoms): 9 to 19 s each on 8 vCPUs (AMD EPYC).", "HSE06-D3(BJ) single point of a molecule in our DFT code, with a search for lower electronic states, 4 runs (2 to 4 atoms): 19 to 47 s each on 8 vCPUs (AMD EPYC).", "ωB97M-V single point of a molecule in our DFT code, with a search for lower electronic states, 4 runs (2 to 4 atoms): 59 to 135 s each on 8 vCPUs (AMD EPYC, Intel Xeon).", "r²SCAN+rVV10 single point of a molecule in our DFT code, with a search for lower electronic states (8 atoms): 63 s on 16 vCPUs (AMD EPYC).", "rev-vdW-DF2 single point of a molecule in our DFT code, with a search for lower electronic states (8 atoms): 29 s on 16 vCPUs (AMD EPYC).", "RPBE single point of a molecule in our DFT code, with a search for lower electronic states (8 atoms): 24 s on 16 vCPUs (AMD EPYC).", "HSE06-D3(BJ) single point of a molecule in our DFT code, with a search for lower electronic states, 3 runs (5 to 8 atoms): 8 to 11 s each on one H200.", "ωB97M-V single point of a molecule in our DFT code, with a search for lower electronic states, 2 runs (5 to 8 atoms): 14 to 17 s each on one H200.", "ωB97M-V single point of a molecule in our DFT code, with a search for lower electronic states (5 atoms): 17 s on one H100.", "r²SCAN+rVV10 single point of the bulk crystal in our DFT code, with a search for lower electronic states (8 atoms): 4 s on 16 vCPUs (AMD EPYC).", "rev-vdW-DF2 single point of the bulk crystal in our DFT code, with a search for lower electronic states (8 atoms): 4 s on 16 vCPUs (AMD EPYC).", "RPBE single point of the bulk crystal in our DFT code, with a search for lower electronic states (8 atoms): 3 s on 16 vCPUs (AMD EPYC).", "HSE06-D3(BJ) single point of the bulk crystal in our DFT code, with a search for lower electronic states (8 atoms): 42 s on 16 vCPUs (AMD EPYC).", "ωB97M-V single point of the bulk crystal in our DFT code, with a search for lower electronic states (8 atoms): 23 s on one H200."]}